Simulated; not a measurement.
{"formula": "In3GaO6", "space_group": "Cmc2_1", "property": "Raman spectrum", "method": {"name": "harmonic modes at Γ, from force constants, Born charges and Raman tensors by perturbation theory in r²SCAN, with Placzek's formula for a powder's areas at 532 nm and 300 K, off resonance", "program": "The DFT code, with our own scripts for the modes, their symmetries and their areas", "known_error": "In our tests on 40 insulators, half of 110 measured Raman lines were met within 1.4%, and nine in ten within 7%; the line of largest area was the one that is measured strongest in 8 of 10 crystals (whose spectra we took from memory), and no efficiency was set against a measured one."}, "notes": ["Strongest means of largest area. Widths aren't calculated, and a narrow line may stand taller.", "Only a few kinds of bond are examined in naming a mode's motion, so it may also stretch others.", "Stability away from Γ wasn't calculated.", "The remaining notes are on the crystal's structure and ground state.", "The gap of an oxide of Zn, Cd, In or tetravalent Sn in r²SCAN is often half the real one."], "caution": "Some of these results are doubtful; see the notes after them.", "values": {"lines_allowed_by_symmetry": 57, "strongest_line_cm-1": 178, "strongest_line_percent_of_area": 24, "strongest_line_efficiency_1e-9_per_cm_per_sr": 110, "total_efficiency_1e-9_per_cm_per_sr": 440, "lines": [{"frequency_cm-1": 60, "symmetry": "A2", "area_percent_of_strongest": 28, "kinetic_energy_and_motion": "In 78%, O 19%"}, {"frequency_cm-1": 92, "symmetry": "B1", "area_percent_of_strongest": 9, "kinetic_energy_and_motion": "In 91%"}, {"frequency_cm-1": 100, "symmetry": "A1", "area_percent_of_strongest": 52, "kinetic_energy_and_motion": "In 62%, O 20%, Ga 18%"}, {"frequency_cm-1": 101, "symmetry": "B2", "area_percent_of_strongest": 13, "kinetic_energy_and_motion": "In 89%"}, {"frequency_cm-1": 107, "symmetry": "A2", "area_percent_of_strongest": 2, "kinetic_energy_and_motion": "In 40%, O 35%, Ga 25%"}, {"frequency_cm-1": 113, "symmetry": "A1", "area_percent_of_strongest": 12, "kinetic_energy_and_motion": "In 76%, Ga 17%"}, {"frequency_cm-1": 123, "symmetry": "B1", "area_percent_of_strongest": "<1", "kinetic_energy_and_motion": "In 75%"}, {"frequency_cm-1": 138, "symmetry": "A1", "area_percent_of_strongest": 7, "kinetic_energy_and_motion": "In 83%"}, {"frequency_cm-1": 140, "symmetry": "A2", "area_percent_of_strongest": "<1", "kinetic_energy_and_motion": "In 77%"}, {"frequency_cm-1": 151, "symmetry": "A2", "area_percent_of_strongest": "<1", "kinetic_energy_and_motion": "In 87%"}, {"frequency_cm-1": 154, "symmetry": "B2", "area_percent_of_strongest": 5, "kinetic_energy_and_motion": "In 59%, Ga 26%, O 16%"}, {"frequency_cm-1": 161, "symmetry": "B2", "area_percent_of_strongest": "<1", "kinetic_energy_and_motion": "In 79%"}, {"frequency_cm-1": 175, "symmetry": "B1", "area_percent_of_strongest": "<1", "kinetic_energy_and_motion": "Ga 40%, O 32%, In 28%"}, {"frequency_cm-1": 177, "symmetry": "A2", "area_percent_of_strongest": "<1", "kinetic_energy_and_motion": "In 54%, Ga 27%, O 19%"}, {"frequency_cm-1": 178, "symmetry": "A1", "area_percent_of_strongest": 100, "kinetic_energy_and_motion": "O 45%, Ga 33%, In 22%"}, {"frequency_cm-1": 185, "symmetry": "B2", "area_percent_of_strongest": 11, "kinetic_energy_and_motion": "In 47%, Ga 32%, O 21%"}, {"frequency_cm-1": 199, "symmetry": "B2", "area_percent_of_strongest": "<1", "kinetic_energy_and_motion": "In 68%, Ga 26%"}, {"frequency_cm-1": 213, "symmetry": "A2", "area_percent_of_strongest": 1, "kinetic_energy_and_motion": "O 50%, In 40%"}, {"frequency_cm-1": 218, "symmetry": "B1", "area_percent_of_strongest": 1, "kinetic_energy_and_motion": "O 59%, In 40%; stretches In–O"}, {"frequency_cm-1": 227, "symmetry": "A1", "area_percent_of_strongest": 2, "kinetic_energy_and_motion": "In 60%, Ga 27%"}, {"frequency_cm-1": 244, "symmetry": "A1", "area_percent_of_strongest": 18, "kinetic_energy_and_motion": "In 81%"}, {"frequency_cm-1": 246, "symmetry": "B1", "area_percent_of_strongest": 2, "kinetic_energy_and_motion": "In 77%"}, {"frequency_cm-1": 269, "symmetry": "A1", "area_percent_of_strongest": 22, "kinetic_energy_and_motion": "O 67%, Ga 17%, In 16%"}, {"frequency_cm-1": 271, "symmetry": "B2", "area_percent_of_strongest": 3, "kinetic_energy_and_motion": "In 51%, Ga 26%, O 24%"}, {"frequency_cm-1": 287, "symmetry": "B1", "area_percent_of_strongest": "<1", "kinetic_energy_and_motion": "O 95%; turns GaO₄ groups"}, {"frequency_cm-1": 299, "symmetry": "A1", "area_percent_of_strongest": 3, "kinetic_energy_and_motion": "O 92%; stretches In–O"}, {"frequency_cm-1": 305, "symmetry": "A2", "area_percent_of_strongest": 5, "kinetic_energy_and_motion": "O 92%; turns GaO₄ groups"}, {"frequency_cm-1": 324, "symmetry": "B2", "area_percent_of_strongest": 8, "kinetic_energy_and_motion": "O 90%; stretches In–O"}, {"frequency_cm-1": 331, "symmetry": "A1", "area_percent_of_strongest": 16, "kinetic_energy_and_motion": "O 89%; stretches In–O"}, {"frequency_cm-1": 333, "symmetry": "B2", "area_percent_of_strongest": 8, "kinetic_energy_and_motion": "O 67%, In 20%; bends GaO₄ groups"}, {"frequency_cm-1": 345, "symmetry": "A2", "area_percent_of_strongest": 1, "kinetic_energy_and_motion": "O 96%; turns GaO₄ groups"}, {"frequency_cm-1": 365, "symmetry": "B1", "area_percent_of_strongest": 2, "kinetic_energy_and_motion": "O 92%; stretches In–O"}, {"frequency_cm-1": 379, "symmetry": "B1", "area_percent_of_strongest": 2, "kinetic_energy_and_motion": "O 92%; stretches In–O"}, {"frequency_cm-1": 388, "symmetry": "A1", "area_percent_of_strongest": 2, "kinetic_energy_and_motion": "O 88%; bends GaO₄ groups"}, {"frequency_cm-1": 394, "symmetry": "B1", "area_percent_of_strongest": 4, "kinetic_energy_and_motion": "O 98%; bends GaO₄ groups"}, {"frequency_cm-1": 398, "symmetry": "A2", "area_percent_of_strongest": "<1", "kinetic_energy_and_motion": "O 93%; stretches In–O"}, {"frequency_cm-1": 406, "symmetry": "B2", "area_percent_of_strongest": "<1", "kinetic_energy_and_motion": "O 97%; turns GaO₄ groups"}, {"frequency_cm-1": 411, "symmetry": "A2", "area_percent_of_strongest": "<1", "kinetic_energy_and_motion": "O 94%; stretches In–O"}, {"frequency_cm-1": 419, "symmetry": "A1", "area_percent_of_strongest": 2, "kinetic_energy_and_motion": "O 77%, Ga 19%; bends GaO₄ groups"}, {"frequency_cm-1": 434, "symmetry": "B2", "area_percent_of_strongest": "<1", "kinetic_energy_and_motion": "O 97%; stretches In–O"}, {"frequency_cm-1": 440, "symmetry": "B1", "area_percent_of_strongest": "<1", "kinetic_energy_and_motion": "O 92%; stretches In–O"}, {"frequency_cm-1": 461, "symmetry": "A2", "area_percent_of_strongest": "<1", "kinetic_energy_and_motion": "O 94%; bends GaO₄ groups"}, {"frequency_cm-1": 461, "symmetry": "B2", "area_percent_of_strongest": 5, "kinetic_energy_and_motion": "O 82%, Ga 15%; bends GaO₄ groups"}, {"frequency_cm-1": 461, "symmetry": "A1", "area_percent_of_strongest": 23, "kinetic_energy_and_motion": "O 97%; stretches In–O"}, {"frequency_cm-1": 508, "symmetry": "B2", "area_percent_of_strongest": "<1", "kinetic_energy_and_motion": "O 98%; stretches In–O"}, {"frequency_cm-1": 508, "symmetry": "B1", "area_percent_of_strongest": "<1", "kinetic_energy_and_motion": "O 93%; stretches In–O"}, {"frequency_cm-1": 568, "symmetry": "A1", "area_percent_of_strongest": 3, "kinetic_energy_and_motion": "O 95%; stretches In–O"}, {"frequency_cm-1": 579, "symmetry": "B2", "area_percent_of_strongest": 2, "kinetic_energy_and_motion": "O 90%; stretches Ga–O antisymmetrically"}, {"frequency_cm-1": 598, "symmetry": "A1", "area_percent_of_strongest": 5, "kinetic_energy_and_motion": "O 88%; stretches Ga–O antisymmetrically"}, {"frequency_cm-1": 609, "symmetry": "A2", "area_percent_of_strongest": "<1", "kinetic_energy_and_motion": "O 92%; stretches Ga–O antisymmetrically"}, {"frequency_cm-1": 611, "symmetry": "B1", "area_percent_of_strongest": 1, "kinetic_energy_and_motion": "O 95%; stretches Ga–O antisymmetrically"}, {"frequency_cm-1": 622, "symmetry": "A2", "area_percent_of_strongest": "<1", "kinetic_energy_and_motion": "O 96%; stretches In–O"}, {"frequency_cm-1": 643, "symmetry": "B2", "area_percent_of_strongest": 3, "kinetic_energy_and_motion": "O 96%; stretches In–O"}, {"frequency_cm-1": 644, "symmetry": "A1", "area_percent_of_strongest": 12, "kinetic_energy_and_motion": "O 96%; stretches Ga–O"}, {"frequency_cm-1": 653, "symmetry": "B2", "area_percent_of_strongest": 5, "kinetic_energy_and_motion": "O 98%; stretches Ga–O"}, {"frequency_cm-1": 672, "symmetry": "A1", "area_percent_of_strongest": 5, "kinetic_energy_and_motion": "O 90%; stretches Ga–O"}, {"frequency_cm-1": 691, "symmetry": "B2", "area_percent_of_strongest": "<1", "kinetic_energy_and_motion": "O 91%; stretches Ga–O"}], "optical_modes_by_where_symmetry_allows_them": {"Raman": "13A2", "Raman and infrared": "16A1 + 12B1 + 16B2"}, "mean_electronic_permittivity": 4.44}, "structure": {"cell": {"a": 8.538, "b": 10.866, "c": 5.226}, "sites": [["In", "4a", 0, 0.1008, 0], ["In", "8b", 0.1937, 0.3929, 0.0565], ["Ga", "4a", 0, 0.3061, 0.5945], ["O", "4a", 0, 0.2938, 0.2469], ["O", "4a", 0, 0.4512, 0.7831], ["O", "8b", 0.1588, 0.2278, 0.7785], ["O", "8b", 0.1634, 0.0256, 0.2713]], "relaxed_in": "r²SCAN", "starting_structure": "a calculated one from the Alexandria database"}, "ground_state": {"method": "r²SCAN", "program": "dft", "energy_above_hull_meV_per_atom": 83, "magnetic_order": "none"}, "notes_on_the_results": {"notes": ["In the vibration at 178 cm⁻¹, with the largest move of an atom taken as 0.1 Å, the first-order changes of length include −0.04 to +0.07 Å for In–O (2.12 to 2.46 Å long, and changing most at 2.28).", "For the three strongest lines, the sites with at least 15% of the kinetic energy are: Ga (33%), O2 (24%) and In2 (17%) in the A1 line at 178 cm⁻¹; In2 (31%), In1 (31%), Ga (18%) and O2 (15%) in the A1 line at 100 cm⁻¹; In2 (66%) in the A2 line at 60 cm⁻¹. An element's sites are numbered in the structure's order.", "With a least direct gap of only 1.31 eV in r²SCAN, the Raman strengths are rough, and in our test a gap of 1.2 eV gave ZnO the wrong strongest line. They grow fast as a gap narrows, so any error in the gap shows in them, and a laser of 2.33 eV that is near the real gap, or above it, gives other strengths, by resonance.", "Polar modes are given at their transverse frequencies, with only the Raman area that is scattered within about 15 cm⁻¹ of those. Their longitudinal and oblique waves scatter at other frequencies, up to 708 cm⁻¹, and are left out of the lines, the total and the shares.", "The remaining notes are on the crystal's structure and ground state.", "In a separate calculation of its elastic constants at 0 K, a strain lowered the structure's energy, so it came out mechanically unstable. These values are for it undistorted.", "Another structure of this formula, one from Alexandria in space group R-3, lies 64 meV per atom below the crystal."]}, "run_times": {"this_property": ["r²SCAN DFPT Γ-point phonons, permittivity and Born charges with their ground state (20 atoms, 90 k-points, further k-points of its own for the field's response): 4.3 min on 16 vCPUs (AMD EPYC).", "r²SCAN DFPT Raman tensors and χ⁽²⁾ with their ground state (20 atoms, 80 k-points, 441-point k-mesh for the density and further k-points of its own for the field's response): 13 min on 16 vCPUs (AMD EPYC).", "Together these used 4.5 vCPU-hours."]}}